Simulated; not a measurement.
{"formula": "Sr2Ge2Se5", "space_group": "P2_1/c", "property": "point defect", "of": {"defect": "Cl on Se's site", "site": ["Se", "4e", 0.3224, 0.5079, 0.286]}, "method": {"name": "DD-RSH-CAM supercell at one k-point, with the atoms held where r²SCAN+rVV10 left them after a search in PBEsol, and corrected for its size", "program": "VASP 6.6.1, with our DFT code for the band gap and the permittivities, and pydefect 0.10.1 for the correction", "known_error": "Seventeen donors' levels were 0.19 eV from measured ones on average, but the six deeper than 0.1 eV were 0.4 off and the worst 1.7."}, "notes": ["VASP then ran DD-RSH-CAM on four of the defect's structures and on the perfect cell, with the atoms held. Those are the states that were stable in r²SCAN or might become so, and the hybrid hasn't tested any other charge. The valence-band top is the perfect cell's highest level, moved by r²SCAN's step from its k-point to the true top, and the gap of 2.5 eV is DD-RSH-CAM's by our DFT code. DD-RSH-CAM's share of exact exchange falls from 100% at short range to 14% at long range, which is the inverse of the crystal's electronic permittivity, and is half way between at 0.4 Å.", "Only the nearest neighbours are listed, so longer bonds may be left out.", "The remaining notes are on the crystal's structure and ground state.", "The gap in r²SCAN+rVV10 is typically 20 to 30% too narrow, by our tests."], "caution": "Some of these results are doubtful; see the notes after them.", "values": {"host_band_gap_eV": 2.53, "stable_charges": null, "transition_levels": [{"charges": "+1/-1", "above_valence_band_eV": null, "below_conduction_band_eV": null}]}, "structure": {"cell": {"a": 8.451, "b": 12.29, "c": 12.094, "beta": 130.58}, "sites": [["Sr", "4e", 0.0142, 0.1625, 0.4685], ["Sr", "4e", 0.4597, 0.6971, 0.5211], ["Ge", "4e", 0.1589, 0.0507, 0.1638], ["Ge", "4e", 0.4861, 0.0195, 0.6879], ["Se", "4e", 0.0656, 0.2056, 0.2214], ["Se", "4e", 0.0996, 0.0887, 0.9406], ["Se", "4e", 0.253, 0.5575, 0.9575], ["Se", "4e", 0.3224, 0.5079, 0.286], ["Se", "4e", 0.4776, 0.7125, 0.7928]], "relaxed_in": "r²SCAN+rVV10", "starting_structure": "a calculated one from the Materials Project"}, "ground_state": {"method": "r²SCAN+rVV10", "program": "our DFT code", "energy_above_hull_meV_per_atom": 0, "magnetic_order": "none"}, "notes_on_the_results": {"notes": ["Charges from +1 to −3 were calculated, in a supercell of 72 atoms whose images lie 12.1 Å apart. There, at one mean-value k-point, away from Γ, VASP relaxed 19 defect structures with PBEsol, and then, with r²SCAN+rVV10, the best at each charge that the defect held. A relaxation stops, often at its first step in the second functional, once it is predicted to gain under 4 meV more in the first or 8 meV in the second, and that gain is counted. One that runs out of steps may have up to 50 meV left. The size correction (after Kumagai and Oba) uses a static permittivity of 11.5 to 15.6 by axis. Of three sites it is on the one that is lowest at a charge of +1, by 0.59 and 0.85 eV in PBEsol. Its other charges were started only there, and on another site its levels may differ. Of the five sites that Se has, only three were calculated.", "As the Fermi level rises through the gap, the defect's charge seems to go from +1 to −1. (+1/−1) isn't settled: at a charge of 0, the search for a trapped electron found only one that has at most a quarter of its orbital on any one atom, and whose depth this method can't give. Whatever that state's energy, the charges +1 and −1 cross 2.21 eV above the valence-band top and 0.32 eV below the conduction-band bottom, so the donor level is at least that deep. The charge of −1 may not be stable at all, since the state at a charge of 0 may lie lower.", "Counting from the valence-band top, the study from r²SCAN+rVV10's energies, in HSE06's gap of 2.1 eV, has (+1/−1) unsettled at 1.80 eV.", "At a charge of +1, it has 3 Sr at 2.96 to 3.01 Å, 1 Ge at 3.48 Å and 2 Se at 3.50 to 3.58 Å, where Se had 1 Ge at 2.36 Å, 2 Sr at 3.10 to 3.13 Å and 2 Se at 3.61 to 3.66 Å, and lies 0.3 Å off the site, and one Ge atom has moved 1.0 Å away from the defect's site. At a charge of −1, it has 1 Ge at 2.82 Å, 3 Sr at 2.97 to 3.07 Å and 1 Se at 3.34 Å, where Se had 1 Ge at 2.36 Å and 3 Sr at 3.10 to 3.25 Å, and lies 0.6 Å off the site, and 2 Ge atoms have moved 1.0 to 1.1 Å off their sites."]}, "run_times": {"this_property": ["Our DFT code, r²SCAN DFPT permittivity and Born charges with their ground state (36 atoms, 24 k-points, further k-points of its own for the field's response): 2.6 min on 16 vCPUs (AMD EPYC).", "Our DFT code, RPA@r²SCAN dielectric matrix at one q-point with its ground state (36 atoms, 1 k-point, 3,980 empty bands, 100 eV screening cutoff): 4.9 min on 16 vCPUs (AMD EPYC).", "Our DFT code, DD-RSH-CAM single point (36 atoms, 8 k-points): 4.0 min on 32 vCPUs (Intel Xeon).", "Our DFT code, DD-RSH-CAM's screened stand-in single point with band energies (36 atoms, 8 k-points, bands at 2 k-points): 22 min on 32 vCPUs (Intel Xeon).", "Our DFT code, r²SCAN single point (36 atoms, 12 k-points): 48 s on 4 vCPUs (AMD EPYC).", "Our DFT code, r²SCAN single point (36 atoms, 54 k-points): 38 s on 16 vCPUs (AMD EPYC).", "Our DFT code, r²SCAN single point with band energies, 3 runs (36 atoms, 12 k-points): from 33 s (bands at 29 k-points) to 57 s (bands at 54 k-points) on 16 vCPUs (AMD EPYC), summing to 2.0 min.", "Our DFT code, HSE06 single point with band energies (36 atoms, 8 k-points, bands at 2 k-points): 6.0 min on 32 vCPUs (AMD EPYC).", "Our DFT code, r²SCAN single point with band energies (36 atoms, 24 k-points, bands at 4 k-points): 19 s on 16 vCPUs (AMD EPYC).", "Our DFT code, r²SCAN DFPT Γ-point phonons, permittivity and Born charges with their ground state (36 atoms, 24 k-points, further k-points of its own for the field's response): 7.3 min on 16 vCPUs (AMD EPYC).", "pydefect, finite-size charge corrections, 35 runs: 2 to 4 s each on 4 vCPUs (AMD EPYC), summing to 81 s.", "Its runs, timed or not, include those on the perfect crystal, and the semilocal search for the defect's structures."]}}